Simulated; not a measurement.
{"series": "Selective deposition: a molecule's loss from a layer of SiMe₂(NMe₂)₂ [bis(dimethylamino)dimethylsilane] on amorphous Al₂O₃ with 7.2 OH per nm², by each co-reactant", "what_changes": "the co-reactant", "about": "These values are gathered from the members' own records, and the series may have further members that aren't given here. A pair of members is compared in the methods that have both. The methods disagree on it if two put it in opposite orders, each by more than any stated margin, and it's otherwise too close to tell if one is within that margin. Signs are counted likewise. A percentage is null where the mean size is within the margin. Agreement between methods doesn't show that they're right.", "quantities": [{"quantity": "the energy of the fastest reaction's top, from the reactants, in eV", "methods_and_checks": ["Each member is the first loss from one small, full layer, of a molecule from its better-held half (or of the nearest pairs, for a disulfide). A molecule's going back as it came is left out of the losses by heat. Which sorts were searched depends on what lies near those molecules, such as a proton of the face's, so a difference between members may be their packings' doing. A lower path, or another reaction altogether, may exist. Plane-wave PAW DFT on slabs in the DFT code. Learned potentials proposed the structures, r²SCAN+rVV10 converged them, and any other method is a single point on those. Energies have no zero-point terms. The fastest of the searched reactions is taken for each member, by transition-state theory at 250 °C and 10 Pa, so its sort can change along the series. No rate can exceed the gas's collisions with a site. A star marks what is bound to the surface, and an amorphous face is one small patch, whose sites may not be typical. A product can fall back until its by-product leaves, or until a further step uses it up, which is assumed to take a second. An H atom that splits off an arriving molecule on a metal is assumed not to return. This method's transition states missed our check against measurements: r²SCAN+rVV10 put 18 of 19, mostly of small molecules on silicon and metals, lower against the gas than experiments do, and was off by 0.38 eV on average (76% of their mean size, or 3.7 decades in a rate at 250 °C), and rev-vdW-DF2 by 0.30 eV (59%). A second check judged r²SCAN+rVV10's mean errors by pass marks that we fixed beforehand. Its measurements are mostly of small molecules, and its desorptions mostly of weakly bound ones, near 200 K. The 55 free-energy barriers to desorption from metals were 22% off, mostly too high, which passes, but is no better than guessing one value for all (rev-vdW-DF2 was 30% off, mostly too low, and misses). Without Au and Ag r²SCAN+rVV10's error is 32%, which would miss. The 31 on bare oxides and graphite were 18% off, which passes (rev-vdW-DF2 was 29% off, and misses). The 20 prefactors of desorption were 1.5 decades off, mostly too high, which only just passes, but is no better than guessing one value for all. The 16 free-energy barriers to a first reaction on metals were 26% off, mostly too low, which misses (rev-vdW-DF2 was 26% off, mostly too low, and misses). The 14 free-energy barriers to a layer's decomposition on metals were 51% off, mostly too high, which misses, and is no better than guessing one value for all (rev-vdW-DF2 was 50% off, and misses). The worst was four times too high, in a perfect layer that left its fragments no free site, and 3 more layers gave no value. The 10 chances that a precursor reacts at a collision were 4.2 decades off, too high in 8, which misses, and is no better than guessing one value for all (rev-vdW-DF2 was 4.0 decades off, too high in 8, and misses). About half of those references are our estimates from the dose that saturates a face, whereas the calculation is for its best site. The 12 chances that H₂ or CH₄ reacts at a collision with a metal were 1.6 decades off, too high in 12, which passes (rev-vdW-DF2 was 1.0 decades off, too high in 10, and passes). The 43 full layers' densities were 27% off, which misses. On metals the outcome was right for 42 of 43 molecules that react on heating, and 18 of 27 that leave whole, which misses. Another 5 of its slowest cases hadn't ended. No rate was checked for a precursor of Mo, Ru or Hf, on a native oxide, or for any precursor on a layer. These are calculated steps on ideal slabs, and no forecast of whether or where a film grows, even where the methods agree. A rule that we built on such steps called 22 of 50 published cases of selective deposition rightly (44%), where always saying “no selectivity” gets 25."], "members": [{"member": "H₂ [hydrogen]", "note": "C₄H₁₂NOSi* + H₂ → C₄H₁₃NOSi + H*. Its top has no imaginary vibration among the atoms that were moved, so it's very flat, or needs more of the face to move. Where a top has no imaginary vibration, its softest one is taken as the reaction's. In r²SCAN+rVV10 its products lie 0.57 eV above that top, which can matter more to its rate. The layer is crowded, in that its weakest molecule gains 0.3 eV less than a lone one in r²SCAN+rVV10. Any one molecule's loss can relieve that, so a fast loss may only thin the layer.", "r²SCAN+rVV10": 1.8, "rev-vdW-DF2": 1.8, "optB88-vdW": 1.85, "HSE06-D3(BJ)": 1.74, "ωB97M-V": 1.75}, {"member": "H₂O [water]", "note": "C₄H₁₂NOSi* + H₂O → C₄H₁₃NOSi + OH*. In r²SCAN+rVV10 its products lie 0.69 eV above that top, which can matter more to its rate. The layer is crowded, in that its weakest molecule gains 0.3 eV less than a lone one in r²SCAN+rVV10. Any one molecule's loss can relieve that, so a fast loss may only thin the layer. ", "r²SCAN+rVV10": 0.3, "rev-vdW-DF2": 0.44, "optB88-vdW": 0.41, "HSE06-D3(BJ)": 0.47, "ωB97M-V": 0.41}], "agreement": {"margin": 0.03, "all methods": {"on_each_member's_sign": {"agree": 2, "disagree": 0}, "on_each_pair's_order": {"agree": 1, "disagree": 0}}, "rev-vdW-DF2 against r²SCAN+rVV10": {"on_each_member's_sign": {"agree": 2, "disagree": 0}, "on_each_pair's_order": {"agree": 1, "disagree": 0}, "mean_difference": 0.07, "mean_absolute_difference_as_percent_of_the_mean_size": 6.7, "mean_absolute_difference_in_changes_between_members_as_percent_of_their_mean_size": 9.3}, "optB88-vdW against r²SCAN+rVV10": {"on_each_member's_sign": {"agree": 2, "disagree": 0}, "on_each_pair's_order": {"agree": 1, "disagree": 0}, "mean_difference": 0.08, "mean_absolute_difference_as_percent_of_the_mean_size": 7.6, "mean_absolute_difference_in_changes_between_members_as_percent_of_their_mean_size": 4.0}, "HSE06-D3(BJ) against r²SCAN+rVV10": {"on_each_member's_sign": {"agree": 2, "disagree": 0}, "on_each_pair's_order": {"agree": 1, "disagree": 0}, "mean_difference": 0.055, "mean_absolute_difference_as_percent_of_the_mean_size": 11.0, "mean_absolute_difference_in_changes_between_members_as_percent_of_their_mean_size": 15.3}, "ωB97M-V against r²SCAN+rVV10": {"on_each_member's_sign": {"agree": 2, "disagree": 0}, "on_each_pair's_order": {"agree": 1, "disagree": 0}, "mean_difference": 0.03, "mean_absolute_difference_as_percent_of_the_mean_size": 7.6, "mean_absolute_difference_in_changes_between_members_as_percent_of_their_mean_size": 10.7}}}, {"quantity": "the fastest reaction's barrier from the bound molecule, in eV", "methods_and_checks": ["Each member is the first loss from one small, full layer, of a molecule from its better-held half (or of the nearest pairs, for a disulfide). A molecule's going back as it came is left out of the losses by heat. Which sorts were searched depends on what lies near those molecules, such as a proton of the face's, so a difference between members may be their packings' doing. A lower path, or another reaction altogether, may exist. Plane-wave PAW DFT on slabs in the DFT code. Learned potentials proposed the structures, r²SCAN+rVV10 converged them, and any other method is a single point on those. Energies have no zero-point terms. The fastest of the searched reactions is taken for each member, by transition-state theory at 250 °C and 10 Pa, so its sort can change along the series. No rate can exceed the gas's collisions with a site. A star marks what is bound to the surface, and an amorphous face is one small patch, whose sites may not be typical. A product can fall back until its by-product leaves, or until a further step uses it up, which is assumed to take a second. An H atom that splits off an arriving molecule on a metal is assumed not to return. This method's transition states missed our check against measurements: r²SCAN+rVV10 put 18 of 19, mostly of small molecules on silicon and metals, lower against the gas than experiments do, and was off by 0.38 eV on average (76% of their mean size, or 3.7 decades in a rate at 250 °C), and rev-vdW-DF2 by 0.30 eV (59%). A second check judged r²SCAN+rVV10's mean errors by pass marks that we fixed beforehand. Its measurements are mostly of small molecules, and its desorptions mostly of weakly bound ones, near 200 K. The 55 free-energy barriers to desorption from metals were 22% off, mostly too high, which passes, but is no better than guessing one value for all (rev-vdW-DF2 was 30% off, mostly too low, and misses). Without Au and Ag r²SCAN+rVV10's error is 32%, which would miss. The 31 on bare oxides and graphite were 18% off, which passes (rev-vdW-DF2 was 29% off, and misses). The 20 prefactors of desorption were 1.5 decades off, mostly too high, which only just passes, but is no better than guessing one value for all. The 16 free-energy barriers to a first reaction on metals were 26% off, mostly too low, which misses (rev-vdW-DF2 was 26% off, mostly too low, and misses). The 14 free-energy barriers to a layer's decomposition on metals were 51% off, mostly too high, which misses, and is no better than guessing one value for all (rev-vdW-DF2 was 50% off, and misses). The worst was four times too high, in a perfect layer that left its fragments no free site, and 3 more layers gave no value. The 10 chances that a precursor reacts at a collision were 4.2 decades off, too high in 8, which misses, and is no better than guessing one value for all (rev-vdW-DF2 was 4.0 decades off, too high in 8, and misses). About half of those references are our estimates from the dose that saturates a face, whereas the calculation is for its best site. The 12 chances that H₂ or CH₄ reacts at a collision with a metal were 1.6 decades off, too high in 12, which passes (rev-vdW-DF2 was 1.0 decades off, too high in 10, and passes). The 43 full layers' densities were 27% off, which misses. On metals the outcome was right for 42 of 43 molecules that react on heating, and 18 of 27 that leave whole, which misses. Another 5 of its slowest cases hadn't ended. No rate was checked for a precursor of Mo, Ru or Hf, on a native oxide, or for any precursor on a layer. These are calculated steps on ideal slabs, and no forecast of whether or where a film grows, even where the methods agree. A rule that we built on such steps called 22 of 50 published cases of selective deposition rightly (44%), where always saying “no selectivity” gets 25."], "members": [{"member": "H₂ [hydrogen]", "note": "C₄H₁₂NOSi* + H₂ → C₄H₁₃NOSi + H*. Its top has no imaginary vibration among the atoms that were moved, so it's very flat, or needs more of the face to move. Where a top has no imaginary vibration, its softest one is taken as the reaction's. In r²SCAN+rVV10 its products lie 0.57 eV above that top, which can matter more to its rate. The layer is crowded, in that its weakest molecule gains 0.3 eV less than a lone one in r²SCAN+rVV10. Any one molecule's loss can relieve that, so a fast loss may only thin the layer.", "r²SCAN+rVV10": 1.91, "rev-vdW-DF2": 1.87, "optB88-vdW": 1.96, "HSE06-D3(BJ)": 1.83, "ωB97M-V": 1.9}, {"member": "H₂O [water]", "note": "C₄H₁₂NOSi* + H₂O → C₄H₁₃NOSi + OH*. In r²SCAN+rVV10 its products lie 0.69 eV above that top, which can matter more to its rate. The layer is crowded, in that its weakest molecule gains 0.3 eV less than a lone one in r²SCAN+rVV10. Any one molecule's loss can relieve that, so a fast loss may only thin the layer. ", "r²SCAN+rVV10": 1.18, "rev-vdW-DF2": 1.14, "optB88-vdW": 1.18, "HSE06-D3(BJ)": 1.2, "ωB97M-V": 1.27}], "agreement": {"margin": 0.03, "all methods": {"on_each_member's_sign": {"agree": 2, "disagree": 0}, "on_each_pair's_order": {"agree": 1, "disagree": 0}}, "rev-vdW-DF2 against r²SCAN+rVV10": {"on_each_member's_sign": {"agree": 2, "disagree": 0}, "on_each_pair's_order": {"agree": 1, "disagree": 0}, "mean_difference": -0.04, "mean_absolute_difference_as_percent_of_the_mean_size": 2.6, "mean_absolute_difference_in_changes_between_members_as_percent_of_their_mean_size": 0.0}, "optB88-vdW against r²SCAN+rVV10": {"on_each_member's_sign": {"agree": 2, "disagree": 0}, "on_each_pair's_order": {"agree": 1, "disagree": 0}, "mean_difference": 0.025, "mean_absolute_difference_as_percent_of_the_mean_size": 1.6, "mean_absolute_difference_in_changes_between_members_as_percent_of_their_mean_size": 6.8}, "HSE06-D3(BJ) against r²SCAN+rVV10": {"on_each_member's_sign": {"agree": 2, "disagree": 0}, "on_each_pair's_order": {"agree": 1, "disagree": 0}, "mean_difference": -0.03, "mean_absolute_difference_as_percent_of_the_mean_size": 3.2, "mean_absolute_difference_in_changes_between_members_as_percent_of_their_mean_size": 13.7}, "ωB97M-V against r²SCAN+rVV10": {"on_each_member's_sign": {"agree": 2, "disagree": 0}, "on_each_pair's_order": {"agree": 1, "disagree": 0}, "mean_difference": 0.04, "mean_absolute_difference_as_percent_of_the_mean_size": 3.2, "mean_absolute_difference_in_changes_between_members_as_percent_of_their_mean_size": 13.7}}}, {"quantity": "the fastest reaction's effective free-energy barrier G at 250 °C and 10 Pa, in eV, such that its rate for a site is (kT/h) exp(−G/kT)", "methods_and_checks": ["Each member is the first loss from one small, full layer, of a molecule from its better-held half (or of the nearest pairs, for a disulfide). A molecule's going back as it came is left out of the losses by heat. Which sorts were searched depends on what lies near those molecules, such as a proton of the face's, so a difference between members may be their packings' doing. A lower path, or another reaction altogether, may exist. Plane-wave PAW DFT on slabs in the DFT code. Learned potentials proposed the structures, r²SCAN+rVV10 converged them, and any other method is a single point on those. Energies have no zero-point terms. The fastest of the searched reactions is taken for each member, by transition-state theory at 250 °C and 10 Pa, so its sort can change along the series. No rate can exceed the gas's collisions with a site. A star marks what is bound to the surface, and an amorphous face is one small patch, whose sites may not be typical. A product can fall back until its by-product leaves, or until a further step uses it up, which is assumed to take a second. An H atom that splits off an arriving molecule on a metal is assumed not to return. This method's transition states missed our check against measurements: r²SCAN+rVV10 put 18 of 19, mostly of small molecules on silicon and metals, lower against the gas than experiments do, and was off by 0.38 eV on average (76% of their mean size, or 3.7 decades in a rate at 250 °C), and rev-vdW-DF2 by 0.30 eV (59%). A second check judged r²SCAN+rVV10's mean errors by pass marks that we fixed beforehand. Its measurements are mostly of small molecules, and its desorptions mostly of weakly bound ones, near 200 K. The 55 free-energy barriers to desorption from metals were 22% off, mostly too high, which passes, but is no better than guessing one value for all (rev-vdW-DF2 was 30% off, mostly too low, and misses). Without Au and Ag r²SCAN+rVV10's error is 32%, which would miss. The 31 on bare oxides and graphite were 18% off, which passes (rev-vdW-DF2 was 29% off, and misses). The 20 prefactors of desorption were 1.5 decades off, mostly too high, which only just passes, but is no better than guessing one value for all. The 16 free-energy barriers to a first reaction on metals were 26% off, mostly too low, which misses (rev-vdW-DF2 was 26% off, mostly too low, and misses). The 14 free-energy barriers to a layer's decomposition on metals were 51% off, mostly too high, which misses, and is no better than guessing one value for all (rev-vdW-DF2 was 50% off, and misses). The worst was four times too high, in a perfect layer that left its fragments no free site, and 3 more layers gave no value. The 10 chances that a precursor reacts at a collision were 4.2 decades off, too high in 8, which misses, and is no better than guessing one value for all (rev-vdW-DF2 was 4.0 decades off, too high in 8, and misses). About half of those references are our estimates from the dose that saturates a face, whereas the calculation is for its best site. The 12 chances that H₂ or CH₄ reacts at a collision with a metal were 1.6 decades off, too high in 12, which passes (rev-vdW-DF2 was 1.0 decades off, too high in 10, and passes). The 43 full layers' densities were 27% off, which misses. On metals the outcome was right for 42 of 43 molecules that react on heating, and 18 of 27 that leave whole, which misses. Another 5 of its slowest cases hadn't ended. No rate was checked for a precursor of Mo, Ru or Hf, on a native oxide, or for any precursor on a layer. These are calculated steps on ideal slabs, and no forecast of whether or where a film grows, even where the methods agree. A rule that we built on such steps called 22 of 50 published cases of selective deposition rightly (44%), where always saying “no selectivity” gets 25."], "members": [{"member": "H₂ [hydrogen]", "note": "C₄H₁₂NOSi* + H₂ → C₄H₁₃NOSi + H*. Its top has no imaginary vibration among the atoms that were moved, so it's very flat, or needs more of the face to move. Where a top has no imaginary vibration, its softest one is taken as the reaction's. In r²SCAN+rVV10 its products lie 0.57 eV above that top, which can matter more to its rate. In r²SCAN+rVV10 that rate is 10^-16.1 s⁻¹. The layer is crowded, in that its weakest molecule gains 0.3 eV less than a lone one in r²SCAN+rVV10. Any one molecule's loss can relieve that, so a fast loss may only thin the layer.", "r²SCAN+rVV10": 3.03, "rev-vdW-DF2": 3.02, "optB88-vdW": 3.08, "HSE06-D3(BJ)": 2.96, "ωB97M-V": 2.98}, {"member": "H₂O [water]", "note": "C₄H₁₂NOSi* + H₂O → C₄H₁₃NOSi + OH*. In r²SCAN+rVV10 its products lie 0.69 eV above that top, which can matter more to its rate. In r²SCAN+rVV10 that rate is 10^-2.5 s⁻¹. The layer is crowded, in that its weakest molecule gains 0.3 eV less than a lone one in r²SCAN+rVV10. Any one molecule's loss can relieve that, so a fast loss may only thin the layer. ", "r²SCAN+rVV10": 1.62, "rev-vdW-DF2": 1.76, "optB88-vdW": 1.75, "HSE06-D3(BJ)": 1.78, "ωB97M-V": 1.72}], "agreement": {"margin": 0.05, "all methods": {"on_each_member's_sign": {"agree": 2, "disagree": 0}, "on_each_pair's_order": {"agree": 1, "disagree": 0}}, "rev-vdW-DF2 against r²SCAN+rVV10": {"on_each_member's_sign": {"agree": 2, "disagree": 0}, "on_each_pair's_order": {"agree": 1, "disagree": 0}, "mean_difference": 0.065, "mean_absolute_difference_as_percent_of_the_mean_size": 3.2, "mean_absolute_difference_in_changes_between_members_as_percent_of_their_mean_size": 10.6}, "optB88-vdW against r²SCAN+rVV10": {"on_each_member's_sign": {"agree": 2, "disagree": 0}, "on_each_pair's_order": {"agree": 1, "disagree": 0}, "mean_difference": 0.09, "mean_absolute_difference_as_percent_of_the_mean_size": 3.9, "mean_absolute_difference_in_changes_between_members_as_percent_of_their_mean_size": 5.7}, "HSE06-D3(BJ) against r²SCAN+rVV10": {"on_each_member's_sign": {"agree": 2, "disagree": 0}, "on_each_pair's_order": {"agree": 1, "disagree": 0}, "mean_difference": 0.045, "mean_absolute_difference_as_percent_of_the_mean_size": 4.9, "mean_absolute_difference_in_changes_between_members_as_percent_of_their_mean_size": 16.3}, "ωB97M-V against r²SCAN+rVV10": {"on_each_member's_sign": {"agree": 2, "disagree": 0}, "on_each_pair's_order": {"agree": 1, "disagree": 0}, "mean_difference": 0.025, "mean_absolute_difference_as_percent_of_the_mean_size": 3.2, "mean_absolute_difference_in_changes_between_members_as_percent_of_their_mean_size": 10.6}}}]}